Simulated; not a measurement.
{"formula": "Tl3RhPa2Se6", "space_group": "C2/m", "property": "plasma frequency and Fermi velocity", "method": {"name": "r²SCAN+rVV10", "program": "The DFT code and BoltzTraP2 26.3.1", "known_error": "In our tests on 28 metals, its plasma frequencies missed the measured ones by 13% in the median and were mostly too high, most of all in the magnets Fe and FeSn, at 1.7 and 2.6 times the measured."}, "notes": ["BoltzTraP2 interpolated the bands from 575 irreducible k-points. The sums over the Fermi surface are at 300 K, without spin–orbit coupling. The plasma frequency is Drude's, unscreened. All electrons are taken to have one mean free path λ, which isn't calculated. Correlations that make electrons heavier are left out.", "In reality an actinide's 5f bands are much changed by spin–orbit coupling and by correlation, which are left out, so these figures are only a rough guide wherever those bands reach the Fermi level.", "These are the figures of the magnetic order that is given, and can change much with that order.", "The remaining notes are on the crystal's structure and ground state.", "Few compounds of Pa have been made, so a missing competing phase is likelier than usual.", "A partly filled 5f shell has several states in r²SCAN, and a calculation can end in one that is up to 0.1 eV per atom above the lowest, with another gap and another ranking of the magnetic orders.", "r²SCAN puts the filled 5f levels of protactinium too high and the empty ones too low, which can close a gap, and then makes its magnetic order unreliable.", "r²SCAN+rVV10 can give a metal moments that are too large, or that the real one lacks, and can choose the wrong order."], "caution": "The crystal's structure or ground state is in some doubt; see the notes after the results.", "values": {"plasma_frequency_eV": 1.57, "rms_fermi_velocity_1e5_m_per_s": 2.56, "resistivity_times_mean_free_path_1e-16_ohm_m2": 55.2, "lowest_plasma_frequency_eV": 1.04, "highest_plasma_frequency_eV": 2.16, "resistivity_times_mean_free_path_along_best_axis_1e-16_ohm_m2": 29.9, "resistivity_times_mean_free_path_along_worst_axis_1e-16_ohm_m2": 116, "spin_polarisation_of_current_percent": 51}, "structure": {"cell": {"a": 17.645, "b": 3.955, "c": 8.876, "beta": 100.77}, "sites": [["Tl", "2a", 0, 0, 0], ["Tl", "4i", 0.3417, 0, 0.9121], ["Rh", "2c", 0, 0, 0.5], ["Pa", "4i", 0.3587, 0, 0.429], ["Se", "4i", 0.1731, 0, 0.8089], ["Se", "4i", 0.1866, 0, 0.3682], ["Se", "4i", 0.4946, 0, 0.6819]], "relaxed_in": "r²SCAN+rVV10", "starting_structure": "a calculated one from the Alexandria database"}, "ground_state": {"method": "r²SCAN+rVV10", "program": "dft", "energy_above_hull_meV_per_atom": 24, "magnetic_order": "ferromagnetic", "kind_of_order_is_decided_in_this_method": false}, "notes_on_the_results": {"notes": ["The plasma frequency is 2.16 eV along b, 1.27 at 2° from c and 1.04 at 2° from the normal to the bc plane, with a root mean square of 1.57.", "The resistivity times λ is 29.9 × 10⁻¹⁶ Ω m² along b, 81.6 at 2° from c and 116 at 2° from the normal to the bc plane, with a harmonic mean of 55.2.", "The mean plasma frequency is 1.36 eV for the majority spin and 0.77 eV for the minority spin, which add in squares. In these sums the two spins have 0.27 and 0.10 states per eV and atom, with root-mean-square velocities of 2.60 and 2.44 × 10⁵ m/s. With one relaxation time, the current's spin polarisation is 51%, in favour of the majority spin.", "The remaining notes are on the crystal's structure and ground state.", "The ground state's moments on protactinium are the spins alone, without the orbital moments that spin–orbit coupling brings. The real moments on protactinium, and their order, may be quite different, or they may vanish.", "The magnetic order is undecided, since the lowest states are too close to rank with confidence.", "Spin–orbit coupling takes the ground state's density of states at the Fermi level from 0.38 to 0.47 per eV per atom."]}, "run_times": {"this_property": ["r²SCAN+rVV10 single point with band energies, 5 runs (12 atoms, 392 k-points, spin-polarised): from 38 s (bands at 221 k-points) to 86 s (bands at 80 k-points) on 16 vCPUs, summing to 4.3 min.", "BoltzTraP2, band interpolation and Boltzmann transport, 3 runs (12 atoms, 9 bands): from 3 s (221 irreducible k-points) to 5 s (575 irreducible k-points) on 4 vCPUs (AMD EPYC), summing to 12 s.", "Together these used 70 vCPU-minutes."]}}